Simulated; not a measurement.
{"material": "amorphous In₆₅Ga₂₃Ge₁₂ oxide", "family": "amorphous oxide semiconductors", "design": {"base": "In", "second": "Ge", "second_percent": 12, "third": "Ga", "third_percent": 23, "fourth": null, "fourth_percent": 0}, "nominal_atomic_percent": {"Ga": 8.98, "Ge": 4.69, "In": 25.39, "O": 60.94}, "method": "One cell of this glass, which learned potentials quenched from the melt and DFT then relaxed. One cell's values scatter about the glass's. Springs kept the hot anions from pairing. So fast a quench leaves more disorder than a real glass has, and the composition may really crystallise or unmix. VASP then calculated the cells in r²SCAN+rVV10 at one k-point, without spin. A cell counts as relaxed if no force is over 0.15 eV/Å. A learned potential proposes how the ions follow a strain or a field, and directions in which it slides are pinned. That can leave one cell's modulus a fifth too high. The moduli are Voigt's averages, an upper bound. Neighbours are counted within 1.32 times the cation's usual distance to its three nearest anions, and their means are over the cations. The mean bond length averages each kind of bond's median. The formation energy is from the elements' crystals and molecules, whose runs had their own cutoff and k-meshes, with no correction. The electrons' responses are plain r²SCAN's. ε∞ is from our DFT code, by perturbation theory on a 3×3×3 mesh, with the cells as VASP had relaxed them. The ions' part of κ is VASP's, with Born charges from a finite field at one k-point. The spectrum is VASP's, of independent electrons on a 3×3×3 mesh, with the empty bands raised by HSE06's shift. Tauc's line is fitted where α is 30,000 to 200,000 per cm, and no gap is given where it ends well below the cells' lowest transitions. The index is at 633 nm, from our DFT code's ε∞, with that spectrum's dispersion.", "check_against_measurements": {"summary": "Against measurements on dense films and bulk glasses of oxides and oxynitrides, this method's mean error, and its root-mean-square error in a change, were: density 1% low and 5% (45 cases); Young's modulus 18% low and 21% (29 cases); index 1% high and 3% (34 cases); dielectric constant κ 3% low and 37% (76 cases); Tauc gap 13% low and 23% (31 cases, and 1 with no value). Over amorphous materials of all sorts, they were 1% high and 2% for 50 bond lengths, and 1% high and 13% for 53 coordination numbers. No formation energy or thermal conductivity was compared. Those cases had ε∞ from VASP's finite field at one k-point, so the index and κ with our DFT code's ε∞ haven't been compared with measurements.", "properties": {"density": {"bar": "met", "least_change_taken_as_resolved": "12%"}, "Young's modulus": {"bar": "missed, with an error in a change of 21% (23% among films), against a bar of 11% and 64% for predicting no change", "least_change_taken_as_resolved": "26%"}, "refractive index": {"bar": "missed, with an error in a change of 4.1% among films, against a bar of 3.5% and 19% for predicting no change", "least_change_taken_as_resolved": "7%"}, "dielectric constant κ": {"bar": "missed, with an error in a change of 37% (45% among films), against a bar of 15% and 90% for predicting no change", "least_change_taken_as_resolved": "57%"}, "mean bond length": {"bar": "missed, with an error in a change of 2.7% among films, against a bar of 2% and 22% for predicting no change", "least_change_taken_as_resolved": "4%"}, "mean coordination number": {"bar": "missed, with an error in a change of 13% (15% among films), against a bar of 10% and 69% for predicting no change", "least_change_taken_as_resolved": "17%"}}}, "atoms_in_the_cell": {"Ga": 9, "Ge": 5, "In": 25, "O": 61}, "density_g_per_cm3": 6.251, "youngs_modulus_gpa": 91.885, "mean_coordination": 5.179, "mean_bond_length_angstrom": 2.065, "formation_energy_ev_per_atom": -1.84, "static_dielectric_constant": 14.012, "refractive_index": 2.078, "bulk_modulus_gpa": 96.394, "shear_modulus_gpa": 34.256, "electronic_dielectric_constant": 4.111, "hse06_gap_between_levels_at_gamma_ev": 2.352, "failures": [], "structure_from_the_learned_potential": {"cubic_cell_side_angstrom": 10.908, "positions_angstrom": {"Ga": [[8.99, 8.074, 5.859], [3.835, 9.104, 3.964], [4.666, 4.276, 6.324], [3.527, 7.721, 10.306], [8.973, 8.567, 9.13], [9.275, 5.078, 4.989], [4.32, 2.061, 8.598], [5.018, 9.427, 8.642], [6.752, 6.67, 7.158]], "Ge": [[0.956, 4.477, 3.057], [8.992, 1.744, 2.925], [0.327, 6.463, 10.092], [8.601, 1.326, 8.727], [4.324, 4.67, 10.402]], "In": [[6.61, 7.678, 3.631], [9.382, 6.575, 1.883], [3.828, 6.21, 2.546], [9.49, 9.652, 3.339], [1.483, 3.176, 5.814], [2.936, 0.131, 6.7], [0.9, 7.479, 4.685], [6.116, 0.531, 3.149], [1.288, 8.654, 1.645], [1.061, 0.95, 3.193], [6.868, 10.222, 6.359], [3.862, 10.704, 0.457], [6.484, 2.086, 0.25], [6.97, 6.091, 10.381], [7.532, 9.769, 0.557], [10.547, 0.092, 6.383], [9.38, 4.543, 8.068], [3.539, 2.625, 1.792], [0.233, 0.093, 10.566], [1.389, 3.115, 9.031], [1.39, 8.228, 8.031], [3.974, 7.467, 6.425], [6.983, 2.573, 5.921], [9.847, 3.509, 0.452], [6.782, 4.161, 3.016]], "O": [[3.127, 7.681, 1.227], [10.444, 7.419, 8.762], [5.104, 5.901, 7.15], [7.411, 0.663, 9.834], [3.354, 3.927, 9.185], [4.306, 1.751, 10.492], [0.011, 4.167, 4.524], [7.847, 9.249, 4.738], [3.001, 0.674, 2.18], [1.499, 1.099, 5.334], [7.916, 2.585, 3.997], [1.955, 7.183, 6.38], [9.954, 0.714, 4.283], [0.066, 4.903, 1.641], [2.643, 1.905, 7.773], [5.908, 5.999, 2.339], [1.922, 5.928, 3.402], [10.868, 4.795, 9.722], [8.122, 2.757, 1.436], [2.974, 4.47, 5.857], [7.438, 8.146, 10.083], [5.377, 9.456, 3.097], [10.096, 6.555, 5.75], [4.823, 6.345, 10.174], [5.996, 0.787, 5.179], [9.456, 9.794, 10.444], [10.218, 0.696, 8.48], [3.956, 9.552, 5.746], [1.244, 10.168, 7.525], [4.856, 9.13, 10.436], [8.174, 0.213, 2.4], [4.78, 0.214, 7.99], [5.437, 2.969, 7.442], [10.602, 7.834, 3.03], [3.502, 8.362, 8.402], [8.029, 1.066, 7.049], [5.806, 4.02, 4.905], [1.985, 9.826, 10.73], [10.511, 2.27, 2.258], [7.468, 6.873, 5.515], [7.867, 6.011, 8.433], [10.831, 7.439, 0.524], [8.669, 9.134, 7.399], [0.199, 3.481, 7.401], [0.596, 2.157, 10.664], [8.035, 8.304, 2.11], [0.132, 10.435, 1.882], [2.029, 3.07, 3.179], [5.54, 2.524, 2.298], [8.656, 5.406, 0.348], [4.456, 7.297, 4.319], [5.927, 0.153, 1.059], [8.468, 5.409, 3.387], [5.977, 4.069, 10.514], [3.476, 4.571, 1.06], [1.982, 6.77, 9.622], [8.443, 4.105, 6.292], [8.729, 2.982, 9.35], [2.074, 9.048, 3.6], [6.018, 8.517, 7.355], [10.486, 9.172, 5.335]]}}, "structure_relaxed_by_dft": {"cubic_cell_side_angstrom": 10.872, "positions_angstrom": {"Ga": [[8.955, 8.058, 5.859], [3.83, 9.07, 3.932], [4.642, 4.266, 6.309], [3.509, 7.712, 10.287], [8.933, 8.529, 9.107], [9.22, 5.075, 4.977], [4.325, 2.041, 8.569], [5.045, 9.388, 8.647], [6.745, 6.631, 7.15]], "Ge": [[0.949, 4.459, 3.041], [8.973, 1.745, 2.914], [0.327, 6.425, 10.069], [8.571, 1.313, 8.689], [4.287, 4.665, 10.346]], "In": [[6.591, 7.64, 3.613], [9.354, 6.553, 1.87], [3.816, 6.174, 2.538], [9.443, 9.619, 3.333], [1.467, 3.157, 5.768], [2.946, 0.12, 6.659], [0.895, 7.456, 4.691], [6.085, 0.544, 3.136], [1.276, 8.62, 1.654], [1.073, 0.921, 3.19], [6.802, 10.205, 6.343], [3.847, 10.659, 0.471], [6.471, 2.089, 0.234], [6.935, 6.069, 10.381], [7.478, 9.729, 0.562], [10.504, 0.103, 6.368], [9.363, 4.535, 8.045], [3.515, 2.614, 1.76], [0.226, 0.084, 10.533], [1.386, 3.078, 8.98], [1.388, 8.215, 8.034], [3.978, 7.447, 6.418], [6.961, 2.573, 5.895], [9.83, 3.487, 0.438], [6.744, 4.155, 2.985]], "O": [[3.118, 7.67, 1.251], [10.407, 7.381, 8.735], [5.085, 5.874, 7.155], [7.355, 0.649, 9.77], [3.332, 3.919, 9.118], [4.254, 1.745, 10.467], [10.858, 4.154, 4.5], [7.796, 9.23, 4.731], [3.009, 0.655, 2.196], [1.507, 1.079, 5.305], [7.888, 2.595, 3.981], [1.96, 7.181, 6.377], [9.914, 0.721, 4.275], [0.08, 4.895, 1.611], [2.652, 1.879, 7.732], [5.892, 5.99, 2.266], [1.913, 5.915, 3.397], [10.854, 4.754, 9.681], [8.109, 2.738, 1.42], [2.946, 4.464, 5.842], [7.382, 8.121, 10.046], [5.37, 9.425, 3.055], [10.069, 6.529, 5.77], [4.802, 6.336, 10.138], [5.938, 0.809, 5.162], [9.403, 9.77, 10.421], [10.2, 0.689, 8.471], [3.992, 9.525, 5.717], [1.25, 10.143, 7.49], [4.867, 9.098, 10.444], [8.144, 0.213, 2.388], [4.825, 0.208, 7.959], [5.448, 2.966, 7.427], [10.561, 7.799, 3.036], [3.5, 8.36, 8.391], [8.034, 1.057, 6.995], [5.774, 4.027, 4.873], [1.981, 9.775, 10.68], [10.504, 2.272, 2.251], [7.453, 6.832, 5.491], [7.862, 5.994, 8.436], [10.788, 7.428, 0.52], [8.636, 9.131, 7.385], [0.177, 3.424, 7.357], [0.616, 2.138, 10.634], [8.006, 8.274, 2.099], [0.126, 10.398, 1.873], [2.039, 3.061, 3.182], [5.511, 2.533, 2.278], [8.648, 5.383, 0.326], [4.455, 7.262, 4.303], [5.906, 0.176, 1.049], [8.419, 5.41, 3.366], [5.944, 4.053, 10.468], [3.437, 4.565, 1.043], [1.983, 6.737, 9.605], [8.4, 4.095, 6.287], [8.696, 2.967, 9.328], [2.055, 9.046, 3.606], [6.013, 8.467, 7.337], [10.448, 9.149, 5.322]]}}, "run_times": ["r²SCAN response to a field in our DFT code, 4 runs (97 to 100 atoms): 27 to 30 s each on one H100."]}